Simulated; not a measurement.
{"subject": "A step of wet etching: the Si–Ge bond of SiH₂F–GeH₃, attacked in water by HO₂⁻, as an oxidant, with 3 further water molecules", "context": "The cluster is a free molecule that stands for one site of SiGe, with no lattice to hold it. The etchant is met in the SC-1 clean. Clusters and etchants are crossed systematically, so this needn't be a workable etch, and one step's rate isn't a film's etch rate.", "cluster_smiles": "F[SiH2:1][GeH3:2]", "etchant_smiles": "[O-:3][OH:4]", "numbered_atoms": "1 is the centre, 2 leaves it, and 3 or an atom like it attacks, and parts from 4. Protons on N, O, S and halogens are free to move, so the names are of the starting forms.", "total_charge": -1, "method": {"search": "A learned potential (OrbMol-v2), with a correction for the solvent that we fitted to DFT, searched at random for the complexes, intermediates and saddles, with protons passing directly or by way of the other molecules. It kept only paths on which the named etchant breaks the named bond, though a water may bind the centre too, and which leave the cluster's other bonds whole. So an attack by another of the molecules, on another bond or on a capping group may be faster. Most of that search ran on a quicker network that we taught to copy the potential, which then refined the lowest. All structures are closed shells, so no path by way of radicals, or of the solid's own electrons and holes, was searched.", "structures_and_vibrations": "B3LYP-D4 in PySCF, in a C-PCM continuum of water with SMD's radii (but at least 2 Å for metals), then converged the lowest candidates, followed each saddle downhill to both its ends by relaxations in short steps, and gave the vibrations, by differences of its forces. Its basis is def2-SVP on H to F, and def2-TZVP on heavier atoms without the main groups' f functions, with diffuse functions on N, chalcogens and halogens. Every structure, vibration and energy here is from DFT or beyond. ", "energies": "Final energies are single points by PySCF, in the def2-TZVPD basis with density fitting, in SMD's continuum of water at 25 °C, with SMD18's radii for Br and I and at least 2 Å for each metal. Elements past Kr have def2's scalar-relativistic core potentials, and there is no other relativity, no spin–orbit coupling and no counterpoise correction. The second continuum is C-PCM, with 1.2 times the van der Waals radii (1.32 Å for H, and at least 2.4 Å for metals) and no surface tensions. The values in a vacuum are on the same structures. There most ions with two or more negative charges don't bind their last electrons, which only the basis holds in. CCSD(T) is a composite estimate of its basis limit in a vacuum, with ωB97M-V's solvation energy added: Hartree–Fock in quadruple zeta, MP2's correlation extrapolated from triple and quadruple zeta (both by PySCF), and Psi4's DLPNO-CCSD(T) less its local MP2 in triple zeta, with its normal cut-offs, but for a tight one on pairs and looser ones on triples. The bases are jun-cc-pV(n+d)Z for H, B to F and Al to Cl, cc-pwCVnZ for the d block, and aug-cc-pwCVnZ less its highest diffuse shell for the heavier p block, with core potentials from Cu on. The d block's outer cores and the heavier p block's d shells are correlated, and other cores are frozen. On 14 small reactions of ours, the local approximation was 0.014 eV (0.6% of their mean size) from canonical CCSD(T) on average, and at most 0.04 eV (3%), and bound every complex a little too weakly.", "charges_and_bond_orders": "Charges, Wiberg's bond orders (both in intrinsic atomic orbitals) and frontier levels are ωB97M-V's in SMD. Atoms are numbered by their lines in that point's own structure, and angles are in degrees.", "free_energies": "A free energy adds to each method's energy the zero-point and thermal terms of a rigid rotor and harmonic oscillator, with Grimme's free-rotor entropy for soft modes, at 1 mol/L. Each state is the lowest arrangement that was found for it, with no symmetry number or entropy of conformers, so values are for one bond. Changes of conformer and of hydrogen bonds, the moves of protons away from an intermediate's centre or within the reactants' and products' complexes, and a metal's uptake of water are all taken to be fast.", "barriers_and_rates": "The barrier is the largest rise in free energy along the path, from the separate reactants, their complex, or any intermediate that is reached before that rise's top. B3LYP-D4, with estimated thermal terms, judges which minima off the path are so reached. But where such a minimum seemed deep enough to raise the barrier, and its way in lay within about 30 kJ/mol of that top, ωB97M-V at 25 °C settles it for all methods. Every method's barrier is along the path that is lowest by ωB97M-V, which needn't be its own lowest. Rates are Eyring's, with no tunnelling or recrossing. The continuum is that of pure water at 25 °C at every temperature, which is a rough stand-in for a hot or concentrated bath, and its own entropy is counted in the energy. Bringing molecules together costs a gas's entropy here, so a barrier from the separate reactants probably grows too fast with temperature, by roughly 15 kJ/mol in 100 K, and these rates give no reliable activation energy. One sort of minimum off the path doesn't count towards the barrier: one with another of the molecules on its centre, if breaking the named bond from there was found to be clearly easier than returning to the path."}, "known_errors": "These calculations missed their check against measurements, in every method. On 31 measured rates of molecules in water, ωB97M-V's barriers are 13 kJ/mol (17%) off on average, which is over a hundredfold in rate. It orders 49 of 53 clearly different pairs of molecules' rates rightly, but its differences are about as far off as the measured ones are large. Against 19 etch rates of Si, Ge and their compounds, each taken as one site's barrier, it's 27 kJ/mol (30%) off, and orders only 16 of 21 clear pairs rightly, so it doesn't predict selectivities. Its 22 activation energies are 30 kJ/mol (51%) too low on average. No molecule tested an oxidation, fluoride's attack on Si, or any bond of Si or Ge but Si–O, and nothing tested HfO₂, ZrO₂, a low-k film or any III–V compound but AlN. For bonds of Ge, ωB97M-V rightly makes SiGe slower than Si in TMAH, but with a barrier 40 kJ/mol (46%) too high. That of Ge in H₂O₂ is 57 (83%) too high, which wrongly makes it slower than Si there, though it really etches far faster. In our oxidations by peroxides, ωB97M-V is on average 14 kJ/mol (about 12% of the barrier) above CCSD(T) at 100 highest saddles whose O–O is over 1.7 Å, by up to 49, but on average level with it at 292 shorter ones. So a barrier with a long O–O is probably too high, and its choice between two mechanisms with unlike O–O lengths is unreliable. The products' complex is the lowest oxidised form that was found, which may lie further steps beyond the last saddle. In our own tests, three new searches in place of the one, with an earlier and less thorough way of following them up, moved 102 barriers by 4 kJ/mol (6%) on average, 13 of them by over 10, and by at most 26. Converging and vibrating the structures again in a triple-zeta basis on every atom moved 21 smaller cases' barriers by 1.2 kJ/mol (1.4%) on average, and by at most 4. The forces leave out the grid's response. Adding it, on a finer grid, moved 34 structures' free energies by 0.3 kJ/mol on average (0.4% of a typical barrier), and by at most 3.", "separate_reactants": {"about": "The zero of every level is the cluster alone at 1 mol/L, and the etchant together with its waters at 1 mol/L, each in the continuum. The etchant's waters are arranged as in a further search, for forms with fewer hydrogen bonds, whose softer vibrations lower the free energy. ", "cluster": {"centre": "Si2", "centre's_charge": 0.96, "centre's_neighbours": [{"atoms": "Si2–Ge3", "group": "GeH₃, which leaves", "length_ang": 2.388, "bond_order": 0.97, "charge": 0.2}, {"atoms": "Si2–F1", "group": "F", "length_ang": 1.641, "bond_order": 0.6, "charge": -0.6, "hydrogen_bonds_accepted": 0, "angle_from_the_leaving_atom": 109}, {"atoms": "Si2–H4", "group": "H", "length_ang": 1.482, "bond_order": 0.92, "charge": -0.16, "angle_from_the_leaving_atom": 113}, {"atoms": "Si2–H5", "group": "H", "length_ang": 1.482, "bond_order": 0.92, "charge": -0.16, "angle_from_the_leaving_atom": 113}], "highest_filled_eV": -10.091, "lowest_empty_eV": 0.988}, "etchant_with_its_waters": {"molecules": "HO₂⁻ + 3 H₂O", "highest_filled_eV": -8.871, "imaginary_modes_counted_as_real_per_cm": ["54i"]}}, "mechanism": "oxidation in several steps", "lowest_path_found": [{"point": "held point 1", "what": "No lower saddle was found for this part, in which Si2–O4 forms. In its place this is the structure relaxed with Si2–O4 held apart, from which DFT falls to the bonded side when it's let go.", "force_left_on_that_bond_eV_per_ang": 0.14, "free_energy_at_25_C_kJ_per_mol": {"ωB97M-V": 28.3, "PBE0-D3(BJ)": 30.2, "r²SCAN-D4": 27.5, "LC-ωPBE-D3(BJ)": 29.5, "CCSD(T)": 30.9, "ωB97M-V in C-PCM": 30.4}, "energy_without_thermal_terms_by_ωB97M-V_kJ_per_mol": -23.6, "centre": "Si2", "centre's_charge": 0.94, "centre's_neighbours": [{"atoms": "Si2–Ge3", "group": "GeH₃, which leaves", "length_ang": 2.389, "bond_order": 0.97, "charge": 0.2}, {"atoms": "Si2–F1", "group": "F", "length_ang": 1.645, "bond_order": 0.59, "charge": -0.6, "hydrogen_bonds_accepted": 0, "angle_from_the_leaving_atom": 107}, {"atoms": "Si2–O4", "group": "O(O)", "length_ang": 3.365, "bond_order": 0.03, "charge": -0.55, "hydrogen_bonds_accepted": 3, "angle_from_the_leaving_atom": 77}, {"atoms": "Si2–H9", "group": "H", "length_ang": 1.481, "bond_order": 0.92, "charge": -0.16, "angle_from_the_leaving_atom": 114}, {"atoms": "Si2–H10", "group": "H", "length_ang": 1.481, "bond_order": 0.92, "charge": -0.16, "angle_from_the_leaving_atom": 114}], "other_imaginary_modes_counted_as_real_per_cm": ["18i"]}, {"point": "intermediate 1", "what": "an adduct", "molecules": "GeSiH₆O₂F⁻ + 3 H₂O", "free_energy_at_25_C_kJ_per_mol": {"ωB97M-V": -25.2, "PBE0-D3(BJ)": -22.1, "r²SCAN-D4": -26.6, "LC-ωPBE-D3(BJ)": -18.3, "CCSD(T)": -18.9, "ωB97M-V in C-PCM": -35.2}, "energy_without_thermal_terms_by_ωB97M-V_kJ_per_mol": -96.0, "centre": "Si2", "centre's_charge": 0.98, "centre's_neighbours": [{"atoms": "Si2–Ge3", "group": "GeH₃, which leaves", "length_ang": 2.415, "bond_order": 0.89, "charge": 0.13}, {"atoms": "Si2–F1", "group": "F", "length_ang": 1.771, "bond_order": 0.41, "charge": -0.69, "hydrogen_bonds_accepted": 0, "angle_from_the_leaving_atom": 88}, {"atoms": "Si2–O4", "group": "O(O)", "length_ang": 1.843, "bond_order": 0.47, "charge": -0.56, "hydrogen_bonds_accepted": 1, "angle_from_the_leaving_atom": 86}, {"atoms": "Si2–H9", "group": "H", "length_ang": 1.49, "bond_order": 0.89, "charge": -0.21, "angle_from_the_leaving_atom": 122}, {"atoms": "Si2–H10", "group": "H", "length_ang": 1.491, "bond_order": 0.89, "charge": -0.21, "angle_from_the_leaving_atom": 122}], "imaginary_modes_counted_as_real_per_cm": ["13i"]}, {"point": "saddle 1", "what": "Between the two ends of its descents, Ge3–O4 forms, Si2–Ge3 breaks and O4–O5 breaks.", "unstable_mode_per_cm": "436i", "that_mode_mostly_changes": ["O4–O5", "Ge3–O4"], "free_energy_at_25_C_kJ_per_mol": {"ωB97M-V": 11.2, "PBE0-D3(BJ)": 2.0, "r²SCAN-D4": -28.7, "LC-ωPBE-D3(BJ)": 36.8, "CCSD(T)": -1.6, "ωB97M-V in C-PCM": 2.1}, "energy_without_thermal_terms_by_ωB97M-V_kJ_per_mol": -56.7, "centre": "Si2", "centre's_charge": 1.13, "centre's_neighbours": [{"atoms": "Si2–Ge3", "group": "GeH₃, which leaves", "length_ang": 2.544, "bond_order": 0.65, "charge": 0.1}, {"atoms": "Si2–F1", "group": "F", "length_ang": 1.714, "bond_order": 0.46, "charge": -0.64, "hydrogen_bonds_accepted": 1, "angle_from_the_leaving_atom": 168}, {"atoms": "Si2–O4", "group": "O(O)", "length_ang": 1.707, "bond_order": 0.65, "charge": -0.57, "hydrogen_bonds_accepted": 1, "angle_from_the_leaving_atom": 74}, {"atoms": "Si2–H9", "group": "H", "length_ang": 1.488, "bond_order": 0.85, "charge": -0.22, "angle_from_the_leaving_atom": 91}, {"atoms": "Si2–H10", "group": "H", "length_ang": 1.488, "bond_order": 0.86, "charge": -0.22, "angle_from_the_leaving_atom": 93}], "other_changing_bonds": [{"atoms": "Ge3–O4", "length_ang": 2.654, "bond_order": 0.14}, {"atoms": "O4–O5", "length_ang": 1.638, "bond_order": 0.81}]}, {"point": "the products' complex", "molecules": "GeSiH₆O₂F⁻ + 3 H₂O", "free_energy_at_25_C_kJ_per_mol": {"ωB97M-V": -462.7, "PBE0-D3(BJ)": -436.4, "r²SCAN-D4": -450.7, "LC-ωPBE-D3(BJ)": -452.7, "CCSD(T)": -462.3, "ωB97M-V in C-PCM": -466.1}, "energy_without_thermal_terms_by_ωB97M-V_kJ_per_mol": -540.9, "centre": "Si2", "centre's_charge": 1.38, "centre's_neighbours": [{"atoms": "Si2–Ge3", "group": "GeH₃(O), which leaves", "length_ang": 3.142, "bond_order": 0, "charge": 0.81}, {"atoms": "Si2–F1", "group": "F", "length_ang": 1.787, "bond_order": 0.42, "charge": -0.68, "hydrogen_bonds_accepted": 0}, {"atoms": "Si2–O4", "group": "O(Ge)", "length_ang": 1.699, "bond_order": 0.66, "charge": -0.95, "hydrogen_bonds_accepted": 2}, {"atoms": "Si2–O5", "group": "OH", "length_ang": 1.784, "bond_order": 0.55, "charge": -0.91, "hydrogen_bonds_accepted": 1}, {"atoms": "Si2–H9", "group": "H", "length_ang": 1.489, "bond_order": 0.84, "charge": -0.25}, {"atoms": "Si2–H10", "group": "H", "length_ang": 1.492, "bond_order": 0.84, "charge": -0.25}]}], "barrier": {"at_25_C_kJ_per_mol": {"ωB97M-V": 36.3, "PBE0-D3(BJ)": 30.2, "r²SCAN-D4": 27.5, "LC-ωPBE-D3(BJ)": 55.1, "CCSD(T)": 30.9, "ωB97M-V in C-PCM": 37.3}, "range_over_the_methods_kJ_per_mol": 27.6, "that_range_as_percent_of_ωB97M-V's_barrier": 76, "by_ωB97M-V_it_runs": "from intermediate 1 to saddle 1", "its_parts_by_ωB97M-V_kJ_per_mol": {"energy_in_a_vacuum": 17.2, "the_continuum": 22.1, "zero_point_energy": -4.9, "thermal_enthalpy": -0.7, "minus_T_times_entropy": 2.7}, "the_same_rise_by_the_structures'_B3LYP-D4_kJ_per_mol": 22.2}, "rates": [{"celsius": 25, "barrier_by_ωB97M-V_kJ_per_mol": 36.3, "log10_of_the_rate_per_second_with_1_mol_per_L_of_etchant": {"ωB97M-V": 6.4, "PBE0-D3(BJ)": 7.5, "r²SCAN-D4": 8.0, "LC-ωPBE-D3(BJ)": 3.1, "CCSD(T)": 7.4, "ωB97M-V in C-PCM": 6.3}}, {"celsius": 80, "barrier_by_ωB97M-V_kJ_per_mol": 37.3, "log10_of_the_rate_per_second_with_1_mol_per_L_of_etchant": {"ωB97M-V": 7.3, "PBE0-D3(BJ)": 7.1, "r²SCAN-D4": 7.5, "LC-ωPBE-D3(BJ)": 4.7, "CCSD(T)": 7.0, "ωB97M-V in C-PCM": 7.0}}], "no_reactants'_complex": "By ωB97M-V at 25 °C, the lowest that was found lies above both the separate reactants and a saddle or held point that leads on from it, so it's left out, and the path starts from the separate reactants.", "another_path": {"mechanism": "oxidation in several steps", "points": [{"point": "held point 2", "what": "No lower saddle was found for this part, in which Si2–O7 forms and H18 moves from O7 to O4. In its place this is the structure relaxed with Si2–O7 held apart, from which DFT falls to the bonded side when it's let go.", "force_left_on_that_bond_eV_per_ang": 0.06, "free_energy_at_25_C_kJ_per_mol": {"ωB97M-V": 32.2, "PBE0-D3(BJ)": 33.1, "r²SCAN-D4": 32.0, "LC-ωPBE-D3(BJ)": 33.3, "CCSD(T)": 34.9, "ωB97M-V in C-PCM": 39.5}, "energy_without_thermal_terms_by_ωB97M-V_kJ_per_mol": -25.7, "centre": "Si2", "centre's_charge": 0.94, "centre's_neighbours": [{"atoms": "Si2–Ge3", "group": "GeH₃, which leaves", "length_ang": 2.39, "bond_order": 0.97, "charge": 0.2}, {"atoms": "Si2–F1", "group": "F", "length_ang": 1.645, "bond_order": 0.59, "charge": -0.6, "hydrogen_bonds_accepted": 0, "angle_from_the_leaving_atom": 107}, {"atoms": "Si2–O7", "group": "OH₂", "length_ang": 3.368, "bond_order": 0.03, "charge": -0.86, "hydrogen_bonds_accepted": 0, "angle_from_the_leaving_atom": 80}, {"atoms": "Si2–H9", "group": "H", "length_ang": 1.478, "bond_order": 0.92, "charge": -0.16, "angle_from_the_leaving_atom": 115}, {"atoms": "Si2–H10", "group": "H", "length_ang": 1.481, "bond_order": 0.92, "charge": -0.16, "angle_from_the_leaving_atom": 113}]}, {"point": "intermediate 2", "what": "an adduct", "molecules": "GeSiH₆OF⁻ + H₂O₂ + 2 H₂O", "free_energy_at_25_C_kJ_per_mol": {"ωB97M-V": -2.5, "PBE0-D3(BJ)": -0.1, "r²SCAN-D4": -0.9, "LC-ωPBE-D3(BJ)": 0.6, "CCSD(T)": 4.7, "ωB97M-V in C-PCM": -15.5}, "energy_without_thermal_terms_by_ωB97M-V_kJ_per_mol": -78.1, "centre": "Si2", "centre's_charge": 0.98, "centre's_neighbours": [{"atoms": "Si2–Ge3", "group": "GeH₃, which leaves", "length_ang": 2.407, "bond_order": 0.92, "charge": 0.13}, {"atoms": "Si2–F1", "group": "F", "length_ang": 1.782, "bond_order": 0.41, "charge": -0.7, "hydrogen_bonds_accepted": 0, "angle_from_the_leaving_atom": 90}, {"atoms": "Si2–O6", "group": "OH", "length_ang": 1.858, "bond_order": 0.47, "charge": -0.86, "hydrogen_bonds_accepted": 2, "angle_from_the_leaving_atom": 92}, {"atoms": "Si2–H9", "group": "H", "length_ang": 1.491, "bond_order": 0.89, "charge": -0.21, "angle_from_the_leaving_atom": 119}, {"atoms": "Si2–H10", "group": "H", "length_ang": 1.487, "bond_order": 0.89, "charge": -0.2, "angle_from_the_leaving_atom": 120}]}, {"point": "saddle 2", "what": "Between the two ends of its descents, Si2–O4 forms, Si2–O8 breaks and H20 moves from O4 to O8.", "unstable_mode_per_cm": "69i", "that_mode_mostly_changes": ["Si2–O4", "Si2–O8"], "free_energy_at_25_C_kJ_per_mol": {"ωB97M-V": 34.2, "PBE0-D3(BJ)": 34.9, "r²SCAN-D4": 33.8, "LC-ωPBE-D3(BJ)": 35.5, "CCSD(T)": 36.5, "ωB97M-V in C-PCM": 41.1}, "energy_without_thermal_terms_by_ωB97M-V_kJ_per_mol": -22.1, "centre": "Si2", "centre's_charge": 0.95, "centre's_neighbours": [{"atoms": "Si2–Ge3", "group": "GeH₃, which leaves", "length_ang": 2.388, "bond_order": 0.97, "charge": 0.2}, {"atoms": "Si2–F1", "group": "F", "length_ang": 1.645, "bond_order": 0.59, "charge": -0.6, "hydrogen_bonds_accepted": 0, "angle_from_the_leaving_atom": 107}, {"atoms": "Si2–O4", "group": "O(O)", "length_ang": 3.568, "bond_order": 0, "charge": -0.55, "hydrogen_bonds_accepted": 3, "angle_from_the_leaving_atom": 75}, {"atoms": "Si2–O8", "group": "OH₂", "length_ang": 3.613, "bond_order": 0, "charge": -0.87, "hydrogen_bonds_accepted": 0, "angle_from_the_leaving_atom": 78}, {"atoms": "Si2–H9", "group": "H", "length_ang": 1.481, "bond_order": 0.92, "charge": -0.16, "angle_from_the_leaving_atom": 113}, {"atoms": "Si2–H10", "group": "H", "length_ang": 1.48, "bond_order": 0.92, "charge": -0.17, "angle_from_the_leaving_atom": 115}]}, "intermediate 1", "saddle 1", "the products' complex"], "barrier_at_25_C_kJ_per_mol": {"ωB97M-V": 36.7, "PBE0-D3(BJ)": 35.0, "r²SCAN-D4": 34.7, "LC-ωPBE-D3(BJ)": 55.1, "CCSD(T)": 36.5, "ωB97M-V in C-PCM": 56.7}}, "other_minima": [{"point": "intermediate 3", "what": "an intermediate with the bond broken and a new group on the centre", "molecules": "SiH₃OF + H₂O₂ + GeH₃⁻ + 2 H₂O", "free_energy_at_25_C_kJ_per_mol": {"ωB97M-V": -12.7, "PBE0-D3(BJ)": -6.2, "r²SCAN-D4": -12.5, "LC-ωPBE-D3(BJ)": 12.3, "CCSD(T)": -7.9, "ωB97M-V in C-PCM": -23.2}, "energy_without_thermal_terms_by_ωB97M-V_kJ_per_mol": -82.5, "centre": "Si2", "centre's_charge": 1.44, "centre's_neighbours": [{"atoms": "Si2–Ge3", "group": "GeH₃, which leaves", "length_ang": 4.118, "bond_order": 0, "charge": -0.37}, {"atoms": "Si2–F1", "group": "F", "length_ang": 1.632, "bond_order": 0.6, "charge": -0.6, "hydrogen_bonds_accepted": 0, "angle_from_the_leaving_atom": 170}, {"atoms": "Si2–O6", "group": "OH", "length_ang": 1.629, "bond_order": 0.79, "charge": -0.91, "hydrogen_bonds_accepted": 1, "angle_from_the_leaving_atom": 70}, {"atoms": "Si2–H9", "group": "H", "length_ang": 1.472, "bond_order": 0.88, "charge": -0.2, "angle_from_the_leaving_atom": 85}, {"atoms": "Si2–H10", "group": "H", "length_ang": 1.472, "bond_order": 0.88, "charge": -0.2, "angle_from_the_leaving_atom": 68}]}], "net_reaction": {"about": "That bond's reaction with the neutral reagent, between separate molecules in the continuum with no explicit water, each at 1 mol/L but for water, which is pure. The path's own products may differ from these, as by taking up water. Against eight measured equilibria, ωB97M-V's net reactions are 28 kJ/mol (109%) too favourable for the four in which HF replaces a borate's OH, and 6 (47%) off on average for the rest.", "smiles": "F[SiH2][GeH3] + OO >> F[SiH2][O][GeH3] + O", "free_energy_at_25_C_kJ_per_mol": {"ωB97M-V": -464.9, "PBE0-D3(BJ)": -443.7, "r²SCAN-D4": -455.1, "LC-ωPBE-D3(BJ)": -457.7, "CCSD(T)": -472.1, "ωB97M-V in C-PCM": -462.4}, "energy_without_thermal_terms_by_ωB97M-V_kJ_per_mol": -480.2}, "other_saddles_or_held_points": {"about": "These are the structures' own B3LYP-D4 energies, with no thermal terms, above the separate reactants. None is on the paths above.", "list": [{"between": ["intermediate 3", "intermediate 2"], "is_a_saddle": true, "energy_kJ_per_mol": -46.0, "changing_bonds_ang": ["Si–Ge 2.99"]}, {"between": ["the reactants' complex", "an adduct"], "is_a_saddle": false, "energy_kJ_per_mol": -28.0, "changing_bonds_ang": ["Si–O 3.77"]}, {"between": ["an intermediate with the bond broken and a new group on the centre", "a side reaction's product"], "is_a_saddle": true, "energy_kJ_per_mol": -26.9, "changing_bonds_ang": ["Ge–H 2.15", "O–H 1.05", "O–H 1.13", "O–H 1.30"]}, {"between": ["intermediate 1", "an intermediate with the bond broken and a new group on the centre"], "is_a_saddle": true, "energy_kJ_per_mol": -21.4, "changing_bonds_ang": ["Si–Ge 3.69"]}, {"between": ["intermediate 3", "an intermediate with the bond broken and a new group on the centre"], "is_a_saddle": true, "energy_kJ_per_mol": -20.1, "changing_bonds_ang": ["Si–O 1.97", "O–H 1.26", "O–H 1.16"]}, {"between": ["an intermediate with the bond broken and a new group on the centre", "an intermediate with the bond broken and a new group on the centre"], "is_a_saddle": false, "energy_kJ_per_mol": -17.1, "changing_bonds_ang": ["Si–O 3.37"]}, {"between": ["intermediate 1", "an adduct"], "is_a_saddle": true, "energy_kJ_per_mol": -11.4, "changing_bonds_ang": ["O–H 1.10", "O–H 1.37", "O–H 1.16", "O–H 1.27"]}]}, "starts_in_the_search": 7665, "series": ["Si–GeH₃, with H or F on the centre, in which what changes is the number of F groups on the centre", "SiH₂F–GeH₃ with each etchant"], "structures_ang": {"the separate cluster": ["F -0.662 1.178 1.840", "Si -0.801 -0.129 0.857", "Ge 0.796 0.071 -0.906", "H -0.567 -1.313 1.717", "H -2.202 -0.131 0.372", "H 0.481 1.301 -1.776", "H 2.213 0.217 -0.321", "H 0.741 -1.195 -1.783"], "held point 1": ["F -2.588 -1.571 2.506", "Si -1.648 -0.822 1.382", "Ge 0.606 -0.917 2.168", "O 0.081 0.587 -1.138", "O -0.873 0.789 -2.229", "O 2.350 1.542 -2.112", "O -0.204 2.725 0.367", "O 0.881 -1.902 -1.453", "H -1.884 -1.560 0.120", "H -2.181 0.556 1.280", "H 1.538 -0.032 1.327", "H 0.647 -0.432 3.632", "H 1.118 -2.370 2.126", "H 0.549 -0.960 -1.311", "H 2.762 0.808 -2.590", "H 1.487 1.165 -1.760", "H -0.117 1.892 -0.194", "H -1.011 2.591 0.884", "H -1.684 0.381 -1.883", "H 0.170 -2.469 -1.123"], "intermediate 1": ["F 2.558 1.964 1.637", "Si 1.860 0.704 0.607", "Ge 1.045 2.455 -0.844", "O 1.066 -0.468 -0.573", "O 1.256 -1.855 -0.159", "O -1.360 -0.384 -1.704", "O -0.766 -2.262 1.626", "O -2.920 -1.143 0.372", "H 3.197 0.075 0.411", "H 1.048 0.190 1.747", "H -0.018 3.323 -0.119", "H 0.396 2.033 -2.186", "H 2.183 3.441 -1.217", "H 0.516 -1.996 0.492", "H -1.484 0.521 -2.028", "H -0.451 -0.381 -1.292", "H -0.569 -1.698 2.389", "H -1.585 -1.872 1.227", "H -2.423 -0.840 -0.433", "H -3.547 -1.809 0.049"], "saddle 1": ["F -1.662 1.034 2.609", "Si -1.446 -0.344 1.613", "Ge -0.897 -2.048 -0.195", "O -0.773 0.552 0.326", "O -0.569 2.165 0.525", "O 2.205 1.882 0.792", "O 2.593 -0.027 -1.273", "O 0.137 0.726 -2.293", "H -0.593 -1.067 2.594", "H -2.883 -0.731 1.634", "H -1.571 -1.917 -1.591", "H 0.613 -2.278 -0.490", "H -1.406 -3.415 0.368", "H 2.389 1.204 0.106", "H -0.977 2.263 1.409", "H 1.234 2.028 0.727", "H 1.744 0.198 -1.725", "H 2.435 -0.909 -0.902", "H -0.291 0.654 -1.411", "H -0.280 0.030 -2.823"], "the products' complex": ["F 0.028 -0.382 -2.908", "Si -0.074 0.710 -1.497", "Ge -0.932 -2.277 -1.034", "O -0.471 -0.597 -0.487", "O -0.062 1.892 -0.161", "O -1.893 0.004 1.811", "O 1.887 1.880 1.653", "O 1.562 -0.900 1.487", "H 1.362 1.030 -1.723", "H -1.231 1.375 -2.166", "H 0.297 -2.968 -1.641", "H -1.358 -2.954 0.281", "H -2.107 -2.178 -2.017", "H -0.916 2.005 0.284", "H -1.222 0.187 2.485", "H -1.371 -0.198 0.999", "H 2.679 2.238 1.226", "H 1.169 1.930 0.956", "H 0.850 -0.838 0.816", "H 1.803 0.041 1.635"], "held point 2": ["F 0.260 -0.935 3.740", "Si 0.720 -0.183 2.351", "Ge -1.065 1.287 1.748", "O -0.027 -0.368 -1.442", "O -0.856 0.588 -2.174", "O -1.717 -2.019 -0.297", "O 1.964 1.077 -0.514", "O 1.137 -1.797 -3.320", "H 0.986 -1.271 1.386", "H 1.971 0.536 2.689", "H -0.706 2.136 0.514", "H -2.349 0.490 1.449", "H -1.351 2.239 2.928", "H -1.143 1.201 -1.476", "H -1.070 -1.371 -0.724", "H -2.118 -1.518 0.428", "H 1.555 1.902 -0.213", "H 1.194 0.527 -0.866", "H 1.915 -1.291 -3.594", "H 0.698 -1.230 -2.611"], "intermediate 2": ["F 1.424 0.683 -2.949", "Si 1.220 0.106 -1.275", "Ge 0.499 -2.039 -2.095", "O -1.460 -1.270 1.154", "O -2.295 -0.416 0.343", "O 0.953 -0.406 0.491", "O 0.597 1.607 2.214", "O -2.081 1.846 1.807", "H 2.673 0.330 -1.022", "H 0.228 1.187 -1.034", "H -1.028 -2.074 -2.376", "H 1.165 -2.463 -3.432", "H 0.756 -3.202 -1.100", "H -2.290 0.439 0.857", "H -0.530 -0.986 0.888", "H 1.596 -1.060 0.806", "H 1.129 2.359 1.915", "H 0.801 0.869 1.572", "H -1.099 1.851 1.960", "H -2.258 2.639 1.278"], "saddle 2": ["F 2.157 2.300 2.374", "Si 1.169 1.124 1.784", "Ge 2.398 -0.036 0.096", "O -1.287 -0.107 -0.493", "O -2.419 0.625 0.074", "O -0.254 1.652 -2.156", "O -2.414 -1.757 -2.209", "O -0.777 -1.890 1.363", "H 0.826 0.277 2.948", "H -0.032 1.837 1.297", "H 2.659 0.899 -1.102", "H 1.643 -1.282 -0.393", "H 3.759 -0.472 0.675", "H -1.985 1.271 0.658", "H -0.614 0.966 -1.510", "H 0.702 1.652 -2.007", "H -1.997 -1.129 -1.540", "H -2.706 -2.516 -1.684", "H 0.120 -2.207 1.186", "H -0.948 -1.206 0.640"], "intermediate 3": ["F 3.504 1.951 -0.648", "Si 2.482 0.864 0.015", "Ge -0.099 -2.175 1.045", "O -2.680 0.236 -0.509", "O -3.027 -0.710 0.524", "O 0.986 1.208 -0.530", "O -1.260 2.080 0.811", "O -0.427 -0.450 -1.998", "H 2.571 1.105 1.464", "H 2.962 -0.453 -0.436", "H 0.446 -3.473 1.803", "H 1.113 -1.232 1.497", "H 0.575 -2.563 -0.363", "H -2.158 -1.197 0.707", "H -0.123 -1.312 -1.659", "H -2.237 0.978 -0.002", "H -0.394 1.870 0.389", "H -1.445 3.000 0.569", "H 0.498 0.575 -1.148", "H -1.285 -0.302 -1.532"]}, "run_times": ["search by a learned potential (OrbMol-v2) plus a model of solvation, 2 runs (12 to 20 atoms): 329 to 1,086 s each on 16 vCPUs (AMD EPYC).", "convergence of saddles, with the descents to their ends, by B3LYP-D4 in C-PCM water, in PySCF, 11 runs (20 atoms): 206 to 917 s each on 8 vCPUs (AMD EPYC, Intel Xeon).", "relaxation of the lowest candidates by B3LYP-D4 in C-PCM water, in PySCF, 6 runs (20 atoms): 225 to 325 s each on 8 vCPUs (AMD EPYC).", "vibrations by B3LYP-D4 in C-PCM water, in PySCF, 9 runs (20 atoms): 281 to 472 s each on 16 vCPUs (AMD EPYC, Intel Xeon).", "def2-TZVPD single points in PySCF, in four functionals in SMD water, and in ωB97M-V also in C-PCM and a vacuum, 16 runs (3 to 20 atoms): 18 to 504 s each on 4 vCPUs (AMD EPYC, Intel Xeon).", "search by a learned potential (OrbMol-v2) plus a model of solvation, 4 runs (3 to 9 atoms): 10 to 144 s each on 4 vCPUs (AMD EPYC).", "relaxation of the lowest candidates by B3LYP-D4 in C-PCM water, in PySCF, 5 runs (3 to 12 atoms): 17 to 157 s each on 4 vCPUs (AMD EPYC).", "vibrations by B3LYP-D4 in C-PCM water, in PySCF, 5 runs (3 to 12 atoms): 7 to 170 s each on 4 vCPUs (AMD EPYC)."]}